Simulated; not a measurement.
{"formula": "CaCuScTeSe2", "space_group": "Cmcm", "property": "dielectric response", "method": {"name": "r²SCAN perturbation theory, at 0 K", "program": "dft"}, "notes": ["In our tests on crystals that have gaps under 1.5 eV and no Pb or Bi, the electronic permittivity was up to 40% off.", "Our six compounds of Cu had electronic permittivities 15 to 38% too high.", "The indices and the reflectance, at normal incidence, hold well below the gap and above the vibrations, and the polarisability is by Clausius and Mossotti's relation. A single permittivity is a mean over directions, and the single index and the reflectance follow from the mean electronic permittivity. The principal indices are listed lowest first, and the birefringence is their spread.", "Tensors have x along a and y in the plane of a and b, and a Born tensor is that of the atom at its site's listed position, with a row for each direction of the field.", "The listed frequencies are harmonic, at Γ and transverse, with each degenerate set given once. Stability away from Γ wasn't calculated.", "The values leave out spin–orbit coupling.", "The remaining notes are on the crystal's structure and ground state.", "r²SCAN puts Cu's and Ag's filled d levels too high, so such a compound's gap is typically 0.6 to 1.1 eV too narrow, and can close."], "caution": "Some of these results are doubtful; see the notes after them.", "values": {"static_permittivity": 20.5, "electronic_permittivity": 8.59, "ionic_permittivity": 11.9, "refractive_index": 2.93, "principal_refractive_indices": [2.649, 3.02, 3.105], "birefringence": 0.456, "reflectance_below_the_gap": 0.241, "electronic_polarisability_Å3_per_formula_unit": 24.5, "static_permittivity_tensor": [[21.7, 0, 0], [0, 14.6, 0], [0, 0, 25.1]], "electronic_permittivity_tensor": [[9.12, 0, 0], [0, 7.02, 0], [0, 0, 9.64]], "born_charges_e": [{"site": "Ca", "mean": 2.93, "tensor": [[2.87, 0, 0], [0, 3.6, 0], [0, 0, 2.31]]}, {"site": "Cu", "mean": 0.31, "tensor": [[0.31, 0, 0], [0, 0.39, 0], [0, 0, 0.24]]}, {"site": "Sc", "mean": 3.9, "tensor": [[4.74, 0, 0], [0, 1.98, -0.14], [0, 0.05, 4.99]]}, {"site": "Te", "mean": -2.24, "tensor": [[-1.61, 0, 0], [0, -1.95, 0], [0, 0, -3.17]]}, {"site": "Se", "mean": -2.45, "tensor": [[-3.16, 0, 0], [0, -2.01, 0.38], [0, 0.57, -2.19]]}], "infrared_active_frequencies_cm-1": [54, 68, 77, 107, 135, 141, 141, 151, 155, 157, 166, 176, 186, 224, 236, 260], "permittivity_that_each_adds": [0.3, 0.03, 0.07, 0.05, 3.1, 0.17, 1.1, 1.29, 0.26, 0.99, 3.75, 0.28, 0.33, 0.01, 0.08, 0.1], "other_optical_frequencies_cm-1": [52, 63, 67, 68, 105, 107, 115, 121, 136, 153, 155, 159, 160, 171, 177, 197, 200], "highest_polar_longitudinal_frequency_cm-1": 271}, "structure": {"cell": {"a": 3.955, "b": 13.538, "c": 10.691}, "sites": [["Ca", "4c", 0, 0.2161, 0.25], ["Cu", "4c", 0, 0.5243, 0.25], ["Sc", "4a", 0, 0, 0], ["Te", "4c", 0, 0.9018, 0.25], ["Se", "8f", 0, 0.3707, 0.5678]], "relaxed_in": "r²SCAN", "starting_structure": "a calculated one from the Open Quantum Materials Database"}, "ground_state": {"method": "r²SCAN", "program": "dft", "energy_above_hull_meV_per_atom": 61, "magnetic_order": "none"}, "notes_on_the_results": {"notes": ["The k-mesh may be coarse for the vibrations. It wasn't refined further, since a small error in their forces would change the static permittivity by under 4%.", "The least direct gap is only 0.57 eV in r²SCAN, whose gaps are usually too narrow, so the electronic permittivity and the figures that grow with it may be too large. In our tests r²SCAN's ε∞ was 7% above measurement in GaAs, but 29% in Cu₂O, whose band edge has d states.", "Of the 11.9 that the ions add to the mean permittivity, 3.75 comes from the vibration at 166 cm⁻¹ (kinetic energy 35% Sc, 30% Ca and 20% Se), 3.10 from that at 135 cm⁻¹ (53% Ca, 25% Se and 16% Sc) and 1.29 from that at 151 cm⁻¹ (64% Sc, 17% Te and 11% Ca). The lowest vibration that adds 0.1 or more is at 54 cm⁻¹ (47% Se, 22% Ca, 17% Sc and 11% Te), and adds 0.30. The polar vibrations' mean frequency, weighted by what each adds and taken over inverse squares, is 138 cm⁻¹.", "The lowest optical vibration's kinetic energy is 51% Te and 40% Cu, and the highest one's 80% Sc and 15% Se.", "The structure's symmetry forbids piezoelectricity."], "on_the_method": {"known_error": "In our tests against measurements, in r²SCAN, electronic permittivities over 5, in transition metals' compounds, were typically 16% too high (12 crystals), and static ones from 20 to 40 were 16% off (20, mostly measured at room temperature)."}}, "run_times": {"this_property": ["r²SCAN DFPT Γ-point phonons, permittivity and Born charges with their ground state (12 atoms, 144 k-points, further k-points of its own for the field's response): 3.4 min on 16 vCPUs (Intel Xeon)."]}}